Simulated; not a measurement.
{"formula": "SrPdIn4", "space_group": "Cmcm", "property": "dilute substitutional solute", "of": {"solute": "Sc"}, "method": {"name": "r²SCAN supercell, relaxed in a fixed cell and corrected for its strain", "program": "dft", "known_error": "In pure non-magnetic metals, plain r²SCAN missed 22 measured heats of solution by 0.13 eV on average and up to 0.5, 32 changes of volume by 0.6 Å³ and up to 3.8, with transition metals' the worst, and 18 bindings with a vacancy by 0.07 eV and up to 0.2, and all three heats at saturation were 0.3 to 0.7 eV too high; no compound was checked."}, "notes": ["One atom of Sc took the place of one of Sr or In or Pd in a supercell of 48 atoms that repeats every 11.0 Å, and the atoms were relaxed in the fixed cell. Each of five unlike sites was calculated.", "An element's sites are numbered in the order in which the structure lists them."], "structure": {"cell": {"a": 4.583, "b": 17.196, "c": 7.516}, "sites": [["Sr", "4c", 0, 0.3766, 0.25], ["Pd", "4c", 0, 0.7251, 0.25], ["In", "4a", 0, 0, 0], ["In", "4c", 0, 0.5697, 0.25], ["In", "8f", 0, 0.1851, 0.0511]], "relaxed_in": "r²SCAN", "starting_structure": "a calculated one from the Materials Project"}, "values": {"replaces": "Sr", "heat_of_solution_from_its_element_eV": -0.5, "chemical_potential_of_the_replaced_atom_for_that_heat_from_its_element_eV": -1.53, "heat_of_solution_at_saturation_eV": 0.72, "change_of_volume_Å3_per_solute_atom": -15.5}, "ground_state": {"method": "r²SCAN", "program": "dft", "energy_above_hull_meV_per_atom": 2, "magnetic_order": "none"}, "notes_on_the_results": {"notes": ["Its heat of solution on Sr is −0.50 eV, counted from hcp Sc (space group P6_3/mmc, ferromagnetic in r²SCAN, unlike the real metal; the moments lower that metal by about 40 meV per Sc atom), so dissolving it gives off heat. That is for the growth of the host that favours the solute most, with a chemical potential, counted from the element at 0 K, of −1.53 eV for Sr, in equilibrium with solid Pd₂In₃ from the Materials Project, solid Pd₃In₇ from the Materials Project and solid SrIn₂ from the Materials Project. The heat would be −0.20 eV on In3, −0.20 eV on In2, 0.11 eV on In1 and 0.70 eV on Pd, in the growth that favours each. At saturation the heat on Sr is 0.72 eV, with chemical potentials, counted from the elements at 0 K, of −1.22 eV for Sc and −1.53 eV for Sr, in equilibrium with solid Pd₂In₃ from the Materials Project, solid Pd₃In₇ from the Materials Project, solid SrIn₂ from the Materials Project and solid ScPdIn₂ (structure by analogy). That heat depends on how stable solid ScPdIn₂ really is, for which only a predicted structure was used. The higher the heat at saturation, the less dissolves.", "With the Sc on Sr, relaxing moves the nearest atoms: 13 In by between 0.15 Å inwards and 0.01 Å outwards; 2 Pd by 0.07 Å inwards on average. The Sc ends 0.08 Å off the site, and as nearest neighbours has 13 In at 3.25 to 3.91 Å and 2 Pd at 3.31 to 3.36 Å. By the cell's stress and the host's bulk modulus, each atom of Sc would shrink the crystal by 15.5 Å³, or 63% of a mean atom's volume. For the fixed cell's strain, 0.03 eV has been taken off its energy there. For a large misfit, larger cells changed the heats by up to 0.2 eV in our three tests, and may change them by more. The Sc has next to no moment.", "On In3 the Sc would change the volume by +1.8 Å³, and has 3 Pd at 2.67 to 2.75 Å and 4 In at 3.01 to 3.24 Å. On In2 it would change the volume by +0.0 Å³, and has 1 Pd at 2.59 Å and 4 In at 3.17 Å. On In1 it would change the volume by −1.4 Å³, and has 8 In at 3.12 to 3.58 Å and 4 Sr at 3.72 Å. On Pd it would change the volume by +18.0 Å³, and has 7 In at 2.86 to 2.96 Å.", "No site between the atoms was calculated. Each cell was relaxed again after the Sc had been pushed 0.3 Å off its place, so that no symmetry could hold it. That gained no more than 0.02 eV. A lower form may still have been missed. Zero-point motion and the entropy of vibrations are left out."]}, "run_times": {"this_property": ["Choice of a supercell: 3 s on 16 vCPUs (AMD EPYC).", "r²SCAN single point (12 atoms, 560 k-points): 5.7 min on 4 vCPUs (AMD EPYC).", "r²SCAN single point, 12 runs: from 41 s (12 atoms, 560 k-points) to 10 min (48 atoms, 140 k-points) on 16 vCPUs, summing to 34 min.", "r²SCAN relaxation in a fixed cell, 15 runs (48 atoms, 18 k-points): from 35 s (4 steps) to 2.2 min (5 steps) on 16 vCPUs, summing to 17 min.", "Together these used 14 vCPU-hours.", "Its runs, timed or not, include those on the perfect crystal, but not any shared ones behind its elements' energies and its competing phases."]}}